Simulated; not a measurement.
{"film": "amorphous Ga–Zn oxide (Ga:Zn = 1:2)", "defect": "none", "method": "Plane-wave PAW DFT in VASP 6.6.1, with the potentials In_d, Ga_d_GW, Zn, O and H, at 450 eV, in a periodic amorphous cell of about 72 metal atoms, made self-consistent at the one k-point (¼, ¼, ¼). Each run begins with a rough one in PBEsol, which in a charged cell gives a BRMIX warning, as it starts from neutral atoms. Every run is a single point at a structure that r²SCAN relaxed in our DFT code, in a cell that a learned potential had quenched. r²SCAN and LAK are meta-GGAs, and HSE06 is a screened hybrid. A quadrupole coupling, as NMR sees it, is C_Q = eQV_zz/h, where V_zz is the largest principal value in size of the electric field gradient at the nucleus, with the atoms at rest and no spin. η is that tensor's asymmetry, from 0 to 1, and near 1 the sign of C_Q means little. Q is 2.85783 for ²H, −25.58 for ¹⁷O, 772 for ¹¹⁵In, 107 for ⁷¹Ga and 122 for ⁶⁷Zn, in mb (Pyykkö, Mol. Phys. 116, 1328, 2018), the last good to 8%. The cores are frozen, so their polarisation is left out. Semicore r²SCAN frees the s and p shells under the metals' d shells, with their _sv_GW potentials at 520 eV. In, Ga and Zn count as bonded to O within 2.65, 2.35 and 2.5 Å, and to H within 2.45, 2.2 and 2.25, and H to O within 1.3.", "film's_making": "The film is modelled by 7 cubic, periodic and stoichiometric cells of 156 atoms, with no surface and no hydrogen of their own. A learned potential cooled each from a melt, at 30 K/ps from 1,900 to 700 K, at no pressure. Most compositions were cooled more slowly, but those like this one then tend to crystallise. 1 more of this film's cells was dropped for beginning to crystallise. r²SCAN relaxed the cells to zero pressure, though a cube keeps a shear stress of about 1 GPa, and aged them: it put a vacancy (neutral, and +2) or a proton at each O, or a hydride beside each metal atom, relaxed, undid that and relaxed again, and kept any form that was over 0.04 eV lower with no O–O or metal–metal bond. A wider search can still find lower ones. A sputtered or ALD film isn't made so, and its structure may differ.", "known_errors": "Against PySCF's r²SCAN with all electrons in 11 small molecules, the gradients at In, Ga and Zn were on average 10 to 12% too small with the usual potentials, and 2 to 4% with semicore ones, which free the next s and p shells. With either they were about 4% too small at O, and 3% too large at H. In four cells of amorphous InGaZnO₄, semicore potentials raised In's by 10%, Ga's by 9% and Zn's by 4%. No value here is corrected for that. In five defects' cells with the usual potentials, a cutoff of 600 eV or four k-points moved an element's in r²SCAN by under 1% on average. No larger cell was tried, and no second code has repeated a film.", "lab_check": "Against seven measured couplings of Zn, Ga and O in crystalline oxides and hydroxides, r²SCAN's median miss was 20%, which misses our bar of 15%, LAK's 20% and HSE06's 18%. r²SCAN's were 20 to 26% too small at three Ga, 43% at the one Zn, and up to 17% too large at three O. With semicore potentials, which we tried afterwards, its median miss was 18%. We found none at In or H, or in a film.", "series": "Quadrupole couplings: perfect cells of amorphous Ga–Zn oxide (Ga:Zn = 1:2)", "cell": {"name": "cell 5", "atoms": "Ga24 Zn48 O84", "side_Å": 12.67, "film's_density_g/cm³": 5.14}, "⁷¹Ga": {"columns": "the atom (and its neighbours), its shortest and longest bonds in Å, C_Q in MHz in r²SCAN, LAK, HSE06 and semicore r²SCAN, and η in r²SCAN", "rows": ["0 (4 O) 1.79 1.89 -19.1 -19.2 -20.1 -20.4 0.95", "1 (4 O) 1.86 1.92 22.7 22.8 23.4 25.1 0.71", "2 (5 O) 1.87 2.15 15.4 15.9 15.9 16.1 0.69", "3 (4 O) 1.81 1.87 13.4 13.4 14.1 14.7 0.45", "4 (4 O) 1.84 1.95 21.7 22.0 22.7 23.5 0.34", "5 (5 O) 1.85 2.06 12.5 12.8 13.0 13.1 0.60", "6 (5 O) 1.86 2.05 13.0 13.4 13.6 13.4 0.38", "7 (4 O) 1.83 1.87 11.7 11.7 12.1 12.3 0.45", "8 (5 O) 1.81 2.08 -23.6 -23.7 -24.7 -25.3 0.22", "9 (4 O) 1.83 1.87 16.1 16.1 16.7 17.5 0.37", "10 (4 O) 1.84 1.91 15.2 15.2 15.8 16.5 0.97", "11 (4 O) 1.81 1.87 -11.5 -11.5 -11.9 -12.7 0.87", "12 (4 O) 1.80 1.90 -19.9 -19.9 -20.8 -21.8 0.78", "13 (5 O) 1.84 2.14 -23.5 -23.7 -24.5 -24.9 0.36", "14 (4 O) 1.80 1.90 -10.6 -10.6 -11.0 -11.7 0.77", "15 (4 O) 1.83 1.87 -8.6 -8.7 -9.0 -9.7 0.97", "16 (4 O) 1.83 1.88 15.3 15.4 15.9 16.8 0.68", "17 (4 O) 1.83 1.89 14.1 14.2 14.8 15.4 0.61", "18 (6 O) 1.90 2.30 -16.8 -17.0 -17.4 -17.9 0.35", "19 (4 O) 1.81 1.88 -11.5 -11.4 -11.9 -12.5 0.89", "20 (4 O) 1.83 1.89 -7.1 -7.1 -7.4 -8.1 0.72", "21 (4 O) 1.82 1.88 13.1 13.2 13.8 14.6 0.71", "22 (4 O) 1.77 1.91 -21.1 -21.1 -22.1 -23.3 0.85", "23 (4 O) 1.78 1.89 25.8 25.7 26.7 28.3 0.84"], "mean_size_of_C_Q_MHz": {"all": {"r²SCAN": 16.0, "LAK": 16.1, "HSE06": 16.6, "semicore r²SCAN": 17.3}, "the 18 with 4 O": {"r²SCAN": 15.5, "LAK": 15.5, "HSE06": 16.1, "semicore r²SCAN": 16.9}, "the 5 with 5 O": {"r²SCAN": 17.6, "LAK": 17.9, "HSE06": 18.3, "semicore r²SCAN": 18.6}}}, "⁶⁷Zn": {"columns": "the atom (and its neighbours), its shortest and longest bonds in Å, C_Q in MHz in r²SCAN, LAK, HSE06 and semicore r²SCAN, and η in r²SCAN", "rows": ["24 (4 O) 1.99 2.13 25.9 26.5 26.2 27.5 0.47", "25 (3 O) 1.86 1.93 56.6 57.6 57.1 58.4 0.17", "26 (4 O) 1.94 1.97 -19.3 -19.6 -20.3 -19.4 0.86", "27 (4 O) 1.90 2.02 -17.6 -17.8 -18.1 -18.2 0.86", "28 (4 O) 1.93 2.08 25.5 26.0 26.0 26.2 0.26", "29 (4 O) 1.87 2.45 48.9 49.6 49.3 49.8 0.28", "30 (4 O) 1.95 2.12 24.4 24.8 24.6 26.0 0.74", "31 (4 O) 1.89 2.09 24.9 25.2 25.4 25.3 0.57", "32 (4 O) 1.90 2.17 -28.2 -28.5 -29.4 -28.7 0.51", "33 (4 O) 1.94 2.04 14.1 14.3 14.3 14.3 0.94", "34 (4 O) 1.91 2.15 24.4 24.9 24.8 25.2 0.97", "35 (4 O) 1.89 2.20 29.6 30.3 30.1 29.5 0.12", "36 (4 O) 1.89 2.05 -22.0 -22.2 -22.9 -22.2 0.81", "37 (5 O) 1.95 2.37 34.1 34.9 34.3 35.8 0.61", "38 (4 O) 1.86 2.15 -35.9 -36.0 -38.1 -37.4 0.64", "39 (4 O) 1.89 2.13 -24.3 -24.6 -25.4 -24.8 0.69", "40 (4 O) 1.91 2.14 24.8 25.5 25.6 25.2 0.83", "41 (4 O) 1.88 2.04 -22.0 -22.2 -23.0 -21.9 0.54", "42 (4 O) 1.92 2.05 -22.2 -22.5 -23.3 -23.9 0.90", "43 (4 O) 1.95 2.11 19.5 19.9 19.8 21.0 0.64", "44 (4 O) 1.93 2.09 -23.3 -23.6 -24.7 -23.5 0.47", "45 (4 O) 1.96 2.04 23.5 24.0 23.8 23.8 0.23", "46 (4 O) 1.90 2.07 24.3 24.8 24.8 24.7 0.88", "47 (4 O) 1.92 2.09 17.2 17.4 17.4 17.8 0.52", "48 (4 O) 1.91 2.26 33.1 33.7 33.4 34.4 0.47", "49 (4 O) 1.90 2.06 17.2 17.7 17.7 17.1 0.63", "50 (4 O) 1.93 2.04 14.3 14.5 14.5 14.8 0.90", "51 (4 O) 1.88 2.21 32.2 32.5 32.7 32.8 0.58", "52 (4 O) 1.94 2.03 18.0 18.3 18.3 18.5 0.51", "53 (4 O) 1.85 2.09 27.5 27.9 27.8 27.9 0.76", "54 (4 O) 1.93 2.00 -11.0 -11.1 -11.4 -11.6 0.41", "55 (4 O) 1.89 2.11 -24.2 -24.3 -25.4 -24.8 0.59", "56 (4 O) 1.92 2.05 18.6 19.0 19.0 19.2 0.12", "57 (4 O) 1.91 2.08 21.4 21.8 22.1 21.6 0.39", "58 (5 O) 1.97 2.30 -15.3 -15.7 -15.6 -15.4 0.77", "59 (4 O) 1.90 2.09 26.4 26.7 26.9 26.7 0.47", "60 (4 O) 1.91 2.09 -14.1 -14.2 -14.3 -14.8 0.87", "61 (4 O) 1.91 2.11 -18.5 -18.7 -19.3 -18.7 0.29", "62 (4 O) 1.86 2.11 33.6 34.3 34.4 33.6 0.52", "63 (4 O) 1.92 2.00 -13.8 -14.0 -14.4 -13.2 0.80", "64 (4 O) 1.94 2.03 20.8 21.3 21.1 22.0 0.57", "65 (4 O) 1.91 2.11 19.3 19.7 19.9 19.9 0.49", "66 (4 O) 1.88 2.26 37.2 37.9 37.7 38.4 0.27", "67 (4 O) 1.94 2.05 28.8 29.3 29.3 29.8 0.37", "68 (3 O) 1.87 1.96 48.3 49.1 49.1 50.4 0.49", "69 (3 O) 1.85 1.92 57.1 57.7 57.6 59.3 0.29", "70 (4 O) 1.93 2.10 35.3 36.0 35.7 36.5 0.32", "71 (4 O) 1.86 2.05 21.0 21.5 21.3 20.9 0.91"], "mean_size_of_C_Q_MHz": {"all": {"r²SCAN": 25.8, "LAK": 26.2, "HSE06": 26.4, "semicore r²SCAN": 26.5}, "the 3 with 3 O": {"r²SCAN": 54.0, "LAK": 54.8, "HSE06": 54.6, "semicore r²SCAN": 56.0}, "the 43 with 4 O": {"r²SCAN": 23.9, "LAK": 24.3, "HSE06": 24.5, "semicore r²SCAN": 24.5}}}, "¹⁷O": {"columns": "the atom (and its neighbours), its shortest and longest bonds in Å, C_Q in MHz in r²SCAN, LAK, HSE06 and semicore r²SCAN, and η in r²SCAN", "rows": ["72 (GaZn3) 1.89 2.09 -1.04 -0.98 -1.05 -1.03 0.83", "73 (GaZn2) 1.78 1.96 -4.52 -4.20 -4.75 -4.52 0.91", "74 (GaZn3) 1.87 2.05 -3.12 -2.92 -3.30 -3.13 0.48", "75 (Ga2Zn) 1.89 1.97 4.19 3.87 4.39 4.19 0.50", "76 (GaZn3) 1.90 2.30 2.40 2.39 2.43 2.39 0.72", "77 (GaZn2) 1.81 1.91 4.63 4.15 4.86 4.63 0.17", "78 (Ga2Zn2) 1.83 2.15 2.72 2.53 2.82 2.72 0.46", "79 (GaZn3) 1.91 2.21 3.40 3.19 3.52 3.39 0.68", "80 (GaZn3) 1.84 2.19 -2.06 -1.88 -2.21 -2.07 0.60", "81 (Ga2Zn) 1.83 1.91 5.83 5.44 6.02 5.84 0.35", "82 (GaZn3) 1.84 2.09 -2.82 -2.65 -2.96 -2.83 0.29", "83 (GaZn2) 1.83 1.92 3.83 3.61 3.94 3.84 0.57", "84 (GaZn3) 1.92 2.03 1.82 1.73 1.88 1.81 0.70", "85 (GaZn2) 1.84 1.90 3.93 3.63 4.03 3.94 0.48", "86 (Ga2Zn) 1.83 1.88 5.79 5.31 6.02 5.80 0.54", "87 (GaZn3) 1.89 2.01 -2.29 -2.16 -2.40 -2.31 0.73", "88 (GaZn2) 1.83 1.95 4.39 4.08 4.55 4.39 0.69", "89 (GaZn2) 1.84 1.94 5.33 4.90 5.53 5.33 0.15", "90 (GaZn2) 1.81 1.93 4.12 3.76 4.29 4.12 0.27", "91 (GaZn2) 1.83 1.97 4.20 3.95 4.36 4.19 0.90", "92 (Ga2Zn) 1.86 1.97 4.77 4.52 4.91 4.78 0.24", "93 (Ga2Zn) 1.88 1.95 4.90 4.59 5.05 4.90 0.36", "94 (Ga2Zn) 1.83 2.11 4.65 4.29 4.86 4.66 0.58", "95 (Zn4) 1.93 2.04 3.41 3.22 3.48 3.41 0.48", "96 (Ga2Zn2) 1.94 2.05 3.02 2.88 3.14 3.01 0.58", "97 (GaZn3) 1.90 2.30 4.88 4.66 5.03 4.87 0.22", "98 (Zn4) 1.95 2.00 -1.28 -1.24 -1.28 -1.27 0.85", "99 (GaZn3) 1.86 2.11 -2.18 -2.03 -2.33 -2.19 0.98", "100 (GaZn2) 1.80 1.91 5.27 4.86 5.46 5.27 0.91", "101 (Zn5) 1.96 2.26 -1.48 -1.45 -1.46 -1.46 0.87", "102 (GaZn2) 1.85 1.94 4.11 3.85 4.24 4.11 0.57", "103 (GaZn3) 1.92 2.13 3.02 2.96 3.09 3.02 0.58", "104 (GaZn3) 1.85 2.13 2.74 -2.65 2.82 2.74 0.97", "105 (GaZn2) 1.80 1.92 4.44 4.14 4.65 4.45 0.86", "106 (GaZn2) 1.81 2.00 4.82 4.44 -5.03 -4.84 1.00", "107 (Ga3) 1.84 1.96 4.24 3.97 4.42 4.24 0.50", "108 (GaZn3) 1.93 2.04 -2.09 -2.04 -2.15 -2.08 0.46", "109 (Ga2Zn2) 1.84 2.37 3.66 3.38 3.85 3.67 0.31", "110 (Zn4) 1.92 2.10 2.61 2.52 2.66 2.59 0.80", "111 (GaZn2) 1.84 1.86 5.50 5.18 5.68 5.51 0.06", "112 (GaZn3) 1.89 2.09 3.15 2.90 3.28 3.15 0.34", "113 (GaZn2) 1.77 1.96 -4.89 -4.67 -5.03 -4.90 0.91", "114 (Ga2Zn2) 1.89 2.07 2.46 2.28 2.60 2.46 0.87", "115 (GaZn3) 1.89 2.09 2.33 2.19 2.34 2.32 0.88", "116 (Ga2Zn) 1.86 1.96 5.29 5.00 5.44 5.30 0.92", "117 (GaZn2) 1.82 1.96 5.02 4.65 5.19 5.01 0.40", "118 (Zn4) 1.93 2.03 1.78 1.59 1.85 1.77 0.30", "119 (Ga2Zn) 1.84 1.98 5.15 4.77 5.36 5.16 0.81", "120 (Ga2Zn2) 1.89 2.20 2.03 1.90 2.12 2.03 0.87", "121 (GaZn3) 1.87 2.45 2.96 2.65 3.11 2.96 0.32", "122 (GaZn3) 1.87 2.15 2.27 2.15 2.31 2.26 0.60", "123 (GaZn2) 1.87 1.96 3.56 3.37 3.69 3.57 0.08", "124 (Zn4) 1.88 2.06 -1.00 -0.99 0.99 -1.01 0.91", "125 (Ga2Zn) 1.87 1.90 4.56 4.31 4.71 4.56 0.28", "126 (GaZn2) 1.81 1.95 4.35 3.96 4.56 4.36 0.16", "127 (Zn4) 1.94 2.03 1.33 1.25 1.35 1.32 0.51", "128 (Ga3) 1.84 2.08 4.82 4.41 5.02 4.84 0.71", "129 (GaZn3) 1.84 2.09 -2.69 -2.58 -2.80 -2.70 0.44", "130 (Zn3) 1.86 1.91 4.62 4.28 4.79 4.63 0.32", "131 (Ga2Zn2) 1.84 2.11 1.99 1.80 2.12 2.01 0.83", "132 (Ga2Zn) 1.84 1.94 4.99 4.65 5.16 5.00 0.43", "133 (Ga2Zn) 1.86 1.96 4.86 4.49 5.05 4.86 0.84", "134 (GaZn3) 1.88 2.17 1.88 1.75 1.99 1.88 0.85", "135 (Zn4) 1.95 2.01 1.89 1.71 1.99 1.89 0.70", "136 (Ga2Zn) 1.85 2.02 -4.13 -3.84 -4.38 -4.15 0.76", "137 (Ga3) 1.81 2.03 4.06 -3.81 4.21 4.06 0.99", "138 (GaZn3) 1.90 2.12 -3.25 -3.11 -3.37 -3.26 0.94", "139 (GaZn2) 1.87 1.92 4.67 4.43 4.85 4.68 0.32", "140 (Ga2Zn2) 1.83 2.14 1.80 1.66 1.89 1.80 0.91", "141 (Ga2Zn) 1.82 2.00 5.46 5.07 5.67 5.46 0.38", "142 (GaZn3) 1.87 2.08 -3.63 -3.51 -3.77 -3.63 0.41", "143 (GaZn3) 1.91 2.04 -1.84 -1.75 -1.90 -1.84 0.81", "144 (GaZn2) 1.84 1.94 5.37 5.09 5.49 5.36 0.56", "145 (GaZn3) 1.87 2.15 -3.47 -3.29 -3.63 -3.46 0.12", "146 (GaZn2) 1.79 1.97 5.52 5.06 5.73 5.53 0.25", "147 (Zn4) 1.94 2.04 4.67 4.34 4.82 4.66 0.09", "148 (GaZn2) 1.82 1.96 4.81 4.35 5.02 4.82 0.61", "149 (Ga3) 1.84 2.05 4.54 4.28 4.66 4.55 0.29", "150 (GaZn2) 1.88 1.91 4.94 4.67 5.09 4.94 0.29", "151 (Zn4) 1.90 2.01 -1.29 -1.13 -1.38 -1.30 0.39", "152 (GaZn3) 1.87 2.14 2.35 2.20 2.45 2.34 0.41", "153 (Ga2Zn) 1.83 2.05 4.55 4.30 4.65 4.56 0.75", "154 (GaZn2) 1.83 2.06 4.09 3.80 4.27 4.10 0.40", "155 (Ga2Zn) 1.84 1.91 4.68 4.30 4.89 4.68 0.70"], "mean_size_of_C_Q_MHz": {"all": {"r²SCAN": 3.62, "LAK": 3.39, "HSE06": 3.76, "semicore r²SCAN": 3.63}, "the 43 with 3 metals": {"r²SCAN": 4.71, "LAK": 4.38, "HSE06": 4.88, "semicore r²SCAN": 4.71}, "the 40 with 4 metals": {"r²SCAN": 2.52, "LAK": 2.37, "HSE06": 2.61, "semicore r²SCAN": 2.52}}}, "run_times": ["r²SCAN ground state, with core levels and field gradients, in VASP (156 atoms): 606 s on 16 vCPUs (AMD EPYC).", "LAK ground state, with core levels and field gradients, in VASP (156 atoms): 540 s on 16 vCPUs (AMD EPYC).", "HSE06 ground state, with core levels and field gradients, in VASP (156 atoms): 2,691 s on 16 vCPUs (AMD EPYC).", "semicore r²SCAN ground state, with core levels and field gradients, in VASP (156 atoms): 2,277 s on 16 vCPUs (AMD EPYC)."]}